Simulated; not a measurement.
{"formula": "TiRhSn", "space_group": "Cm", "property": "lattice thermal conductivity", "of": {"temperature_K": 600}, "method": {"name": "the phonons' Boltzmann equation with three-phonon, four-phonon and isotope scattering, and wave-like tunnelling between branches, on forces from r²SCAN", "program": "The DFT code, phono3py 4.13 and FourPhonon 1.3, with our own scripts for the force constants", "known_error": "In our test of r²SCAN near 300 K on 44 crystals that are bonded in three dimensions, it lay typically 13% above single crystals' measured values and 50% above polycrystals', and one in ten was off by a factor of 2."}, "notes": ["The crystal is taken as perfectly ordered, and any mixing of its elements on one kind of site, as in a solid solution, would usually lower the conductivity, and greatly if their masses differ widely.", "The conductivity is a mean over directions, for the perfect lattice as it is at 0 K, whether or not that survives to this temperature.", "The force constants were fitted to the forces in 244 randomly displaced supercells, with Born charges found by perturbation theory with r²SCAN.", "The strongest bonds set the cubic forces' share, which says little of a loosely held atom.", "The carriers' medians are weighted by the heat that each mode carries, and that of the free path needn't be the product of the other two. These medians follow whichever modes still carry the heat, so more scattering can raise them.", "Branches are counted from the lowest at each wavevector.", "The phonons' mesh has 2,106 wavevectors, and a listed mode's share of the heat is that of all its equivalent wavevectors together. The modes nearest Γ also stand for the longer waves that the mesh misses, so their shares, and those of the lowest frequencies, depend on the mesh.", "Tunnelling between branches is in the conductivity, and is left out of the shares of the heat and of the medians.", "An element's sites are numbered in the order in which the structure lists them.", "Wavevectors q are in the reciprocal axes of the conventional cell.", "The values leave out spin–orbit coupling.", "The remaining notes are on the crystal's structure and ground state.", "In an intermetallic compound, boride, carbide or silicide of a transition metal, the gap in r²SCAN can be too wide as well as too narrow."], "caution": "The crystal's structure or ground state is in some doubt; see the notes after the results.", "values": {"conductivity_W_per_m_K": 3.9, "conductivity_by_axis_W_per_m_K": {"a": 4.0, "b": 4.5, "c": 3.1}, "principal_conductivities_W_per_m_K": [3.1, 4.2, 4.5], "isotopically_pure_conductivity_W_per_m_K": 4.0, "conductivity_in_100_nm_grains_W_per_m_K": 2.8, "conductivity_by_axis_within_one_100_nm_grain_W_per_m_K": {"a": 2.9, "b": 3.3, "c": 2.2}, "frequency_below_which_heat_is_carried_in_100_nm_grains_cm-1": {"50%": 68, "90%": 156}, "percent_of_heat_by_the_lowest_three_branches_in_100_nm_grains": 72, "lattice_thermal_diffusivity_mm2_per_s": 1.8, "isochoric_heat_capacity_MJ_per_m3_K": 2.2, "heat_carriers": {"median_free_path_nm": 25, "median_speed_km_per_s": 2.5, "median_lifetime_ps": 9.1, "percent_of_heat_capacity_that_carries_half_the_heat": 1.2}, "frequency_below_which_heat_is_carried_cm-1": {"50%": 59, "90%": 129}, "percent_of_heat_by_frequency_cm-1": {"0 to 20": 7, "20 to 40": 21, "40 to 60": 24, "60 to 80": 20, "80 to 100": 10, "100 to 120": 6, "120 to 140": 4, "140 to 160": 1, "160 to 180": 2, "180 to 200": 1, "over 200": 4}, "percent_of_heat_by_branch": {"1": 24, "2": 26, "3": 28, "4": 4, "5": 7, "6": 3, "7 to 18": 7}, "modes_that_carry_the_most_heat": [{"branch": 3, "at": "q = (0, 0, 1/9)", "equivalent_wavevectors": 2, "frequency_cm-1": 29, "speed_km_per_s": 4.9, "lifetime_ps": 47, "percent_of_heat": 1.9}, {"branch": 3, "at": "q = (0, 1/13, 0)", "equivalent_wavevectors": 2, "frequency_cm-1": 31, "speed_km_per_s": 5.5, "lifetime_ps": 32, "percent_of_heat": 1.8}, {"branch": 3, "at": "q = (1/9, 1/13, 0)", "equivalent_wavevectors": 4, "frequency_cm-1": 43, "speed_km_per_s": 5.2, "lifetime_ps": 21, "percent_of_heat": 1.7}, {"branch": 3, "at": "q = (0, 1/13, 1/9)", "equivalent_wavevectors": 4, "frequency_cm-1": 41, "speed_km_per_s": 5.0, "lifetime_ps": 22, "percent_of_heat": 1.6}, {"branch": 3, "at": "q = (1/9, 0, −1/9)", "equivalent_wavevectors": 2, "frequency_cm-1": 28, "speed_km_per_s": 4.9, "lifetime_ps": 40, "percent_of_heat": 1.6}, {"branch": 3, "at": "q = (1/9, 0, 0)", "equivalent_wavevectors": 2, "frequency_cm-1": 33, "speed_km_per_s": 5.8, "lifetime_ps": 28, "percent_of_heat": 1.5}, {"branch": 3, "at": "q = (1/9, 1/13, −1/9)", "equivalent_wavevectors": 4, "frequency_cm-1": 41, "speed_km_per_s": 5.1, "lifetime_ps": 20, "percent_of_heat": 1.5}, {"branch": 1, "at": "q = (0, 1/13, 0)", "equivalent_wavevectors": 2, "frequency_cm-1": 15, "speed_km_per_s": 2.7, "lifetime_ps": 79, "percent_of_heat": 1.1}], "heat_capacity_weighted_anharmonic_linewidth_percent_of_frequency": 1.5, "cubic_forces_at_classical_thermal_displacements_percent_of_harmonic": 21, "four_phonon_percent_of_heat_carrying_phonons_scattering": 7, "tunnelling_percent_of_conductivity": 3}, "structure": {"cell": {"a": 7.623, "b": 4.558, "c": 7.379, "beta": 120.02}, "sites": [["Ti", "2a", 0, 0, 0], ["Ti", "2a", 0.0903, 0, 0.5103], ["Rh", "2a", 0.2863, 0, 0.9127], ["Rh", "2a", 0.3385, 0, 0.3526], ["Sn", "2a", 0.5549, 0, 0.7695], ["Sn", "2a", 0.6439, 0, 0.2819]], "relaxed_in": "r²SCAN", "starting_structure": "a calculated one from the Alexandria database"}, "ground_state": {"method": "r²SCAN", "program": "dft", "energy_above_hull_meV_per_atom": 9, "magnetic_order": "none"}, "notes_on_the_results": {"notes": ["The direction of the lowest principal value lies 3° from c.", "The conductivity would be 8% higher without four-phonon scattering, and 1% lower in the relaxation-time approximation.", "Our own correction for the longest sound waves, which phono3py's mesh samples poorly, gives 10% of the conductivity.", "The grains' walls are taken to scatter every phonon. The conductivity in grains includes 0.13 W/(m K) of tunnelling, which was calculated again with the walls' scattering added to the modes' widths. The values by axis within one grain include tunnelling.", "Tunnelling isn't calculated again for the mean values without four-phonon scattering and with one isotope of each element, but is held at 0.12 W/(m K).", "By the fitted force constants, the lowest optical mode at Γ is 93 cm⁻¹, moving the atoms mostly along a, with 53% of its kinetic energy on Sn (32% on Sn2 and 21% on Sn1), 36% on Rh (19% on Rh2 and 16% on Rh1) and 11% on Ti; and the lowest mode of the waves that double the cell, at q = (0, 0, 1/2), is 61 cm⁻¹, moving the atoms mostly along b, with 46% of its kinetic energy on Rh (26% on Rh2 and 20% on Rh1), 42% on Sn (27% on Sn2 and 14% on Sn1) and 12% on Ti (11% on Ti1). A mode can be low because its atoms are heavy, so these shares needn't show which atom is held most loosely.", "A separate calculation of its harmonic spectrum, by frozen waves, found no imaginary mode at its own wavevectors.", "The remaining notes are on the crystal's structure and ground state.", "Learned potentials relaxed some other structures of this formula and put them higher, and DFT didn't calculate them, so one may still be lower."]}, "run_times": {"this_property": ["Drawing of randomly displaced supercells: 1 s on 4 vCPUs (AMD EPYC).", "r²SCAN single point, 248 runs: from 9 s (18 atoms, 54 k-points) to 38 s (30 atoms, 80 k-points) on 16 vCPUs (AMD EPYC), summing to 78 min.", "r²SCAN DFPT permittivity and Born charges with their ground state (6 atoms, 375 k-points, further k-points of its own for the field's response): 46 s on 16 vCPUs (AMD EPYC).", "phono3py and FourPhonon, phonon Boltzmann transport with three-phonon scattering and randomly sampled four-phonon processes, after a fit of force constants to given forces (6 atoms, 2,106 three-phonon q-points): 7.8 min on 16 vCPUs (Intel Xeon).", "Together these used 23 vCPU-hours."]}}